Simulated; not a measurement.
{"formula": "Ag2Zr(SeO3)2F2", "space_group": "Cmce", "property": "point defect", "of": {"defect": "O on F's site", "site": ["F", "8f", 0, 0.0933, 0.1215]}, "method": {"name": "HSE06 supercell at one k-point, with the atoms held where r²SCAN left them after a search in PBEsol, and corrected for its size", "program": "VASP 6.6.1, with our DFT code for the band gap and the permittivities, and pydefect 0.10.1 for the correction"}, "notes": ["Charges from +1 to −1 were calculated, in a supercell of 104 atoms whose images lie 9.7 Å apart. There, at one mean-value k-point, away from Γ, VASP relaxed nine defect structures with PBEsol, and then, with r²SCAN, the best at each charge that the defect held. A relaxation stops, often at its first step in the second functional, once it is predicted to gain under 4 meV more in the first or 8 meV in the second, and that gain is counted. One that runs out of steps may have up to 50 meV left. The size correction (after Kumagai and Oba) uses a static permittivity of 8.8 to 10.7 by axis. Of two sites it is on the one that is lowest at a charge of −1, by 0.06 eV in PBEsol. Its other charges were started only there, and on another site its levels may differ.", "Only the nearest neighbours are listed, so longer bonds may be left out.", "The remaining notes are on the crystal's structure and ground state.", "r²SCAN puts Cu's and Ag's filled d levels too high, so such a compound's gap is typically 0.8 to 1.5 eV too narrow, and can close."], "caution": "Some of these results are doubtful; see the notes after them.", "values": {"host_band_gap_eV": 3.75, "stable_charges": [0, -1], "further_charges_may_be_stable": true, "transition_levels": [{"charges": "0/-1", "above_valence_band_eV": null, "below_conduction_band_eV": null}]}, "structure": {"cell": {"a": 7.404, "b": 31.432, "c": 6.29}, "sites": [["Ag", "8d", 0.2204, 0, 0], ["Ag", "8e", 0.25, 0.2328, 0.25], ["Zr", "8e", 0.25, 0.1193, 0.25], ["Se", "8f", 0, 0.0756, 0.6623], ["Se", "8f", 0, 0.182, 0.8721], ["O", "8f", 0, 0.0243, 0.7364], ["O", "8f", 0, 0.2353, 0.9161], ["O", "16g", 0.183, 0.0741, 0.491], ["O", "16g", 0.1823, 0.1685, 0.0259], ["F", "8f", 0, 0.0933, 0.1215], ["F", "8f", 0, 0.1453, 0.3869]], "relaxed_in": "r²SCAN", "starting_structure": "a measured one from the Crystallography Open Database"}, "ground_state": {"method": "r²SCAN", "program": "our DFT code", "energy_above_hull_meV_per_atom": 0, "magnetic_order": "none"}, "notes_on_the_results": {"notes": ["VASP then ran HSE06 on two of the defect's structures and on the perfect cell, with the atoms held. Those are the states that were stable in r²SCAN or might become so, and the hybrid hasn't tested any other charge. The valence-band top is the perfect cell's highest level, moved by r²SCAN's step from its k-point to the true top, and the gap of 3.8 eV is HSE06's by our DFT code.", "As the Fermi level rises through the gap, the defect's charge goes from 0 to −1. (0/−1) isn't settled: at a charge of 0, the search for a trapped hole found only one that has at most a quarter of its orbital on any one atom, and whose depth this method can't give. Such a carrier can still be a small polaron that one atom shares with its neighbours. By r²SCAN or r²SCAN+rVV10, with the self-interaction taken out, most that we examined had over two thirds of their orbital on seven atoms. It isn't known whether the defect can turn positive.", "Counting from the valence-band top, the study from r²SCAN's energies, in the same gap, has (0/−1) not settled.", "At a charge of −1, it has 2 Zr at 2.00 Å, 1 F at 2.40 Å and 2 O at 2.59 Å, where F had 2 Zr at 2.18 Å, 1 F at 2.34 Å and 2 O at 2.52 Å.", "In HSE06 some of the charge is in a band at a charge of 0, so that state is left out.", "These further numbers aren't settled. A state at a charge of 0 isn't counted, since some of the charge is in a band. If it is counted, then by HSE06's own states, at 0 and −1, (0/−1) lies 0.19 eV above the valence-band top. The energy of a hole in a wide orbital depends on the cell. At its one k-point, the perfect crystal's highest filled level lies 0.05 eV below the valence-band top, and the hole gains up to 0.09 eV by exchange with itself.", "HSE06 often makes so wide a gap too narrow, by a few tenths of an eV or, in the widest, by over 2 eV, so levels may lie further from one edge or both than is given, and one just inside the true gap may be missed."], "on_the_method": {"known_error": "This sort of defect wasn't checked systematically, but donors' levels deeper than 0.1 eV were 0.3 eV from measured ones on average, and anion vacancies' 0.5 eV."}}, "run_times": {"this_property": ["Our DFT code, r²SCAN single point (52 atoms, 12 k-points): 22 s on 4 vCPUs (AMD EPYC).", "Our DFT code, HSE06 single point (52 atoms, 12 k-points): 2.9 min on 32 vCPUs (AMD EPYC).", "Our DFT code, r²SCAN single point with band energies (52 atoms, 32 k-points, bands at 4 k-points): 14 s on 16 vCPUs (AMD EPYC).", "Our DFT code, r²SCAN DFPT Γ-point phonons, permittivity and Born charges with their ground state (52 atoms, 32 k-points, further k-points of its own for the field's response): 7.3 min on 16 vCPUs (AMD EPYC).", "pydefect, finite-size charge corrections, 18 runs: 2 to 5 s each on 4 vCPUs (AMD EPYC), summing to 52 s.", "Its runs, timed or not, include those on the perfect crystal, and the semilocal search for the defect's structures."]}}